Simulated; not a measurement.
{"formula": "YO(NO3)", "space_group": "Pcca", "property": "Bader charges", "method": {"name": "r²SCAN+rVV10, with Bader's analysis of the density", "program": "our DFT code", "known_error": "In our tests on over 100 crystals, our DFT code's and VASP's mean charges of an element differed by 0.01 e in the median, and by about 0.3 e at most, in perchlorates, where our DFT code's match a calculation with all the electrons."}, "notes": ["Sites are numbered by element in the order of the structure's list, and are given only where an element's atoms differ by 0.05 e or more.", "A Bader charge is not an oxidation state: in a salt it's usually smaller, and in an alloy it also counts how the atoms share the space.", "Our own script averages the atoms' charges, and gives any maximum of the density on a bond between two like atoms of a non-metal or metalloid to those atoms.", "The remaining notes are on the crystal's structure and ground state.", "The gap in r²SCAN+rVV10 is typically 20 to 30% too narrow, by our tests."], "caution": "The crystal's structure or ground state is in some doubt; see the notes after the results.", "structure": {"cell": {"a": 5.449, "b": 9.186, "c": 5.45}, "sites": [["Y", "4c", 0, 0.1228, 0.25], ["N", "4c", 0, 0.6435, 0.25], ["O", "4c", 0, 0.5136, 0.25], ["O", "4d", 0.25, 0, 0.0105], ["O", "8f", 0.1404, 0.2823, 0.8926]], "relaxed_in": "r²SCAN+rVV10", "starting_structure": "a calculated one from the Alexandria database"}, "values": {"mean_charges_e": {"Y": 2.26, "N": 0.93, "O": -0.8}, "charges_of_unlike_sites_e": {"O1": -0.4, "O2": -1.4, "O3": -0.69}, "mean_basin_volumes_Å3": {"Y": 12.4, "N": 5.1, "O": 12.7}}, "ground_state": {"method": "r²SCAN+rVV10", "program": "our DFT code", "energy_above_hull_meV_per_atom": 0, "magnetic_order": "none"}, "notes_on_the_results": {"notes": ["The remaining notes are on the crystal's structure and ground state.", "The crystal's relaxation moved far from the starting structure.", "Only estimates put some other structures of this formula higher, so one may still be lower. They rest partly on a stored DFT result in our DFT code's r²SCAN, shifted by a fit to the scale of our DFT code's r²SCAN+rVV10, and partly on a structure that a learned potential relaxed, and DFT didn't."]}, "run_times": {"this_property": ["Our DFT code, r²SCAN+rVV10 single point with Bader charges (24 atoms, 150 k-points): 11 s on 16 vCPUs (AMD EPYC)."]}}